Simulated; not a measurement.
{"formula": "TlUVO6", "space_group": "C2", "property": "electric field gradients and quadrupole couplings", "method": {"name": "r²SCAN", "program": "dft", "known_error": "In our tests on 74 crystals, 83 quadrupole couplings of various elements lay typically 10% from the measured ones, and within 25% four times in five, though small ones can be far off."}, "notes": ["The gradients are for atoms at rest. Vzz is the tensor's principal value of largest size. A coupling is the size of eQVzz/h, for the isotope's tabulated quadrupole moment Q (Stone, IAEA, INDC(NDS)-0833, 2021). A site's number counts its element's sites in the structure's order. The gradients are calculated with harder PAW data than usual, which can change the gradients at elements other than U by about a tenth.", "Spin–orbit coupling is left out, which can move the gradients at and beside Tl and U. In our tests it moved some heavy elements' by next to nothing, and Bi's in Bi₂Se₃ by over half.", "The remaining notes are on the crystal's structure and ground state.", "Where empty 5f levels set the gap, that in r²SCAN can be far narrower than a hybrid functional's, and we haven't tested it against measurement.", "With spin–orbit coupling a gap in r²SCAN is usually too narrow, so it needn't be nearer the real one than the gap without."], "values": {"sites": {"Tl": {"Vzz_1e21_V_per_m2": -5.57, "asymmetry": 0.13}, "U": {"Vzz_1e21_V_per_m2": 76.0, "asymmetry": 0.65, "Vzz_axis": "towards a neighbouring O"}, "V": {"Vzz_1e21_V_per_m2": 5.69, "asymmetry": 0.53, "isotope": "51V", "quadrupole_coupling_size_MHz": 7.16, "highest_NQR_line_MHz": 1.49}, "O1": {"Vzz_1e21_V_per_m2": -3.12, "asymmetry": 0.1, "isotope": "17O", "quadrupole_coupling_size_MHz": 1.93, "highest_NQR_line_MHz": 0.579}, "O2": {"Vzz_1e21_V_per_m2": 0.67, "asymmetry": 0.5, "isotope": "17O", "quadrupole_coupling_size_MHz": 0.415, "highest_NQR_line_MHz": 0.119}, "O3": {"Vzz_1e21_V_per_m2": 2.04, "asymmetry": 0.42, "isotope": "17O", "quadrupole_coupling_size_MHz": 1.26, "highest_NQR_line_MHz": 0.367}}}, "structure": {"cell": {"a": 5.04, "b": 11.188, "c": 5.937, "beta": 96.13}, "sites": [["Tl", "2a", 0, 0, 0], ["U", "2b", 0, 0.7035, 0.5], ["V", "2b", 0, 0.4242, 0.5], ["O", "4c", 0.1389, 0.5263, 0.3355], ["O", "4c", 0.255, 0.7052, 0.737], ["O", "4c", 0.2453, 0.8448, 0.3489]], "relaxed_in": "r²SCAN", "starting_structure": "a calculated one from the Alexandria database"}, "ground_state": {"method": "r²SCAN", "program": "dft", "energy_above_hull_meV_per_atom": 23, "magnetic_order": "none"}, "run_times": {"this_property": ["r²SCAN single point with electric field gradients (9 atoms, 240 k-points, 800 eV cutoff): 1.8 min on 4 vCPUs (Intel Xeon)."]}}